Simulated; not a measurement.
{"formula": "Cr(NH3)F3", "space_group": "Aem2", "property": "relaxed structure and formation energy", "method": {"name": "r²SCAN+U+rVV10 (U = 1 eV on Cr)", "program": "dft", "known_error": "On oxides and halides with a U in our tests, it missed measured formation enthalpies by 0.03 eV per atom and volumes by 2% on average; but in 131 F-rich crystals, r²SCAN+rVV10, mostly without a U, made every volume smaller than the measured one, by 6% on average. Its competing phases and elements may have used any of our builds. Put on one zero, their energies agreed within 0.13 meV per atom in nine of ten, but about one magnetic run in fifty ended in another state."}, "notes": ["A learned potential took the relaxation's first steps, and DFT finished it. No distortion of lower symmetry was looked for, except any that an order of spins or orbitals brings, so the crystal may be unstable against one.", "The hull is built from a list of measured and predicted phases of these elements, in the same method. Most of those were relaxed by a learned potential and then loosely by DFT, which in a few left the potential's cell as it was.", "The energies of the metals with a U, and of O₂, F₂ and Cl₂, each have a shift that is fitted to measured formation enthalpies.", "In our tests on fluorides of Cr and Co, the method favoured the metal's higher valence by about 0.2 eV per metal atom, which bears on the energy above the hull.", "The formation energy leaves out zero-point energy, which matters with so much hydrogen, and in our tests those of compounds rich in N–H bonds lay 0.06 to 0.19 eV per atom below their measured enthalpies.", "A label such as H1 counts that element's sites, in the structure's order.", "Our list of phases has no other structure of this formula, so none was compared.", "In our tests on five chlorides and bromides, the gap in r²SCAN with a U was up to 1.5 eV too narrow. We have tested no fluoride, whose gap may be several eV too narrow.", "r²SCAN+U+rVV10 can choose the wrong magnetic order, or give one to a crystal that really has none."], "structure": {"cell": {"a": 5.37, "b": 5.388, "c": 9.885}, "sites": [["Cr", "4c", 0.2482, 0.25, 0], ["N", "4c", 0.3057, 0.25, 0.2042], ["H", "4c", 0.4894, 0.25, 0.2318], ["H", "8d", 0.2249, 0.0975, 0.2472], ["F", "4a", 0, 0, 0.0255], ["F", "4b", 0.5, 0, 0.477], ["F", "4c", 0.1934, 0.25, 0.8109]], "relaxed_in": "r²SCAN+U+rVV10 (U = 1 eV on Cr)", "before_relaxation": {"source": "a guess, made by putting other elements into another crystal's structure, and relaxing or resizing it with learned potentials", "space_group": "Aem2", "cell": {"a": 5.41, "b": 5.391, "c": 10.123}, "sites": [["Cr", "4c", 0.2488, 0.25, 0], ["N", "4c", 0.296, 0.25, 0.2018], ["H", "4c", 0.4752, 0.25, 0.2342], ["H", "8d", 0.2127, 0.0976, 0.242], ["F", "4a", 0, 0, 0.0229], ["F", "4b", 0.5, 0, 0.4819], ["F", "4c", 0.2042, 0.25, 0.8138]]}}, "values": {"formation_energy_eV_per_atom": -1.777, "energy_above_hull_meV_per_atom": 0, "band_gap_eV": 3.36, "gap_is_direct": false, "least_direct_gap_eV": 3.38, "density_g_per_cm3": 2.93, "volume_Å3_per_atom": 8.94, "magnetic_order": "antiferromagnetic", "kind_of_order_is_decided_in_this_method": true, "net_moment_μB_per_formula_unit": 0.0, "dimensions_of_bonding": 2, "is_polar": true, "nearest_neighbours_Å": {"N–H": 1.02, "H–F": 1.87, "Cr–F": 1.89}, "neighbours": {"Cr": "5 F (1 at 1.89, 2 at 1.91 and 2 at 1.92 Å) and 1 N at 2.04 Å [CrF₅N octahedron]", "N": "3 H at 1.02 Å and 1 Cr at 2.04 Å", "H1 and H2": "1 N at 1.02 Å, facing 1 F at 1.87 to 1.98 Å (N–H···F 158 to 171°)", "F1 and F2": "2 Cr at 1.91 to 1.92 Å (165 to 166° apart)", "F3": "1 H at 1.87 Å (bonded to another atom) and 1 Cr at 1.89 Å"}, "shortest_distances_of_other_pairs_Å": {"Cr–Cr": 3.79}, "lowest_mixture_of_other_formulas": [{"formula": "Cr(NH3)3F3", "space_group": "P-1", "share_of_atoms": 0.667, "formation_energy_eV_per_atom": -1.13, "structure_is_by_analogy": true}, {"formula": "CrF3", "space_group": "R-3c", "share_of_atoms": 0.333, "formation_energy_eV_per_atom": -3.045, "structure_is_from": "the Materials Project"}], "energy_above_that_mixture_meV_per_atom": -8}, "notes_on_the_results": {"notes": ["Through its 1 N and 5 F, Cr shares corners with 4 Cr (Cr–F–Cr 165 to 166°).", "The strongest bonds, judged by their lengths, form layers, and the shortest contact between those is H–F at 1.87 Å. Between atoms other than H it is N–F at 2.88 Å.", "The formation energy is relative to Cr's fitted energy, N₂ molecules, H₂ molecules and F₂'s fitted energy.", "The relaxed crystal is itself among the listed phases, one built by analogy with a form of GaNH₃F₃.", "Occupations of the d shells' natural orbitals, out of 1 for each spin, with U = 1 eV on Cr: Cr, majority 0.98 × 2, 0.97, 0.30, 0.21 and minority 0.23, 0.17, 0.09, 0.08 × 2.", "The band gap is indirect, from the zone-boundary point k = (0.5, 0, 1) to the zone-boundary point k = (0, 0, 1). The least direct gap lies at the zone-boundary point k = (0, 0, 1). Here k is in the reciprocal axes of the conventional cell."]}, "run_times": {"relaxation_and_ground_state": ["The learned potential PET-OMat, first guess at the structure, which DFT may not use (16 atoms): 11 s on 4 vCPUs (Intel Xeon).", "r²SCAN+U+rVV10 single point, 12 runs: from 6 s (16 atoms, 48 k-points, light settings) to 27 s (32 atoms, 24 k-points, spin-polarised, light settings) on 4 vCPUs (AMD EPYC), summing to 3.0 min.", "r²SCAN+U+rVV10 single point, 2 runs (32 atoms, 24 k-points, spin-polarised, light settings): 8 to 10 s each on 16 vCPUs (AMD EPYC).", "r²SCAN+U+rVV10 relaxation, 4 runs (16 atoms, spin-polarised): from 13 s (72 k-points, 10 steps) to 42 s (72 k-points, 7 steps) on 16 vCPUs, summing to 89 s.", "r²SCAN+U+rVV10 single point with band energies, 2 runs (16 atoms, 256 k-points, spin-polarised): 16 s (bands at 21 k-points) and 17 s (bands at 129 k-points) on 16 vCPUs (AMD EPYC).", "Together these used 50 vCPU-minutes."]}}